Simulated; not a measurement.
{"series": "Exchange of hydroxide, oxide or water for L, with a charge of −1, and a proton, to give Pt(IV) with 1 × L, at a net charge of 0", "what_changes": "the ligand L", "about": "These values are gathered from the members' own records, and the series may have further members that aren't given here. A pair of members is compared in the methods that have both. The methods disagree on it if two put it in opposite orders, each by more than any stated margin, and it's otherwise too close to tell if one is within that margin. Signs are counted likewise. A percentage is null where the mean size is within the margin. Agreement between methods doesn't show that they're right.", "quantities": [{"quantity": "log₁₀ K of exchange, with 12 outer waters", "methods_and_checks": ["Single points in def2-TZVPD and SMD water, with any CCSD(T) in a local approximation (DLPNO) and near its basis limit, on B3LYP-D4's structures and vibrations of the lowest forms that a learned potential proposed, at 25 °C. Any CCSD(T) has ωB97M-V's outer waters. All methods share their arrangements, which scatter by about 6 kJ/mol a solute, so small differences between members may be chance. We found too few measured constants of this sort to check it. As a rough guide, this is the check of our binding constants. Against 553 binding constants that were measured, or follow from measured constants, ωB97M-V's values with 12 outer waters were 2.5 powers of ten off on average (50% of their mean size), with a mean error of +1.8."], "members": [{"member": "chloride, as Cl⁻", "note": "[Pt(OH)₄(H₂O)₂] + Cl⁻ + H⁺ ⇌ [PtCl(OH)₃(H₂O)₂] + H₂O.", "ωB97M-V": 6.5, "PBE0-D3(BJ)": 6.1, "r²SCAN-D4": 5.1, "CCSD(T)": 8.4}, {"member": "nitrate, as NO₃⁻", "note": "[Pt(OH)₄(H₂O)₂] + NO₃⁻ + H⁺ ⇌ [Pt(NO₃)(OH)₃(H₂O)₂] + H₂O.", "ωB97M-V": 3.2, "PBE0-D3(BJ)": 2.4, "r²SCAN-D4": 2.6, "CCSD(T)": 4.4}, {"member": "sulfate, as HSO₄⁻", "note": "[Pt(OH)₄(H₂O)₂] + HSO₄⁻ + H⁺ ⇌ [Pt(SO₄)(OH)₂(H₂O)₃] + H₂O.", "ωB97M-V": 4.3, "PBE0-D3(BJ)": 4.4, "r²SCAN-D4": 2.7, "CCSD(T)": 5.0}], "agreement": {"margin": 0.5, "all methods": {"on_each_member's_sign": {"agree": 3, "disagree": 0}, "on_each_pair's_order": {"agree": 2, "disagree": 0, "too_close_to_tell": 1}}, "PBE0-D3(BJ) against ωB97M-V": {"on_each_member's_sign": {"agree": 3, "disagree": 0}, "on_each_pair's_order": {"agree": 3, "disagree": 0}, "mean_difference": -0.367, "mean_absolute_difference_as_percent_of_the_mean_size": 9.3, "mean_absolute_difference_in_changes_between_members_as_percent_of_their_mean_size": 27.3}, "r²SCAN-D4 against ωB97M-V": {"on_each_member's_sign": {"agree": 3, "disagree": 0}, "on_each_pair's_order": {"agree": 2, "disagree": 0, "too_close_to_tell": 1}, "mean_difference": -1.2, "mean_absolute_difference_as_percent_of_the_mean_size": 25.7, "mean_absolute_difference_in_changes_between_members_as_percent_of_their_mean_size": 30.3}, "CCSD(T) against ωB97M-V": {"on_each_member's_sign": {"agree": 3, "disagree": 0}, "on_each_pair's_order": {"agree": 3, "disagree": 0}, "mean_difference": 1.27, "mean_absolute_difference_as_percent_of_the_mean_size": 27.1, "mean_absolute_difference_in_changes_between_members_as_percent_of_their_mean_size": 36.4}}}, {"quantity": "log₁₀ K of exchange, with no outer waters", "methods_and_checks": ["Single points in def2-TZVPD and SMD water, with any CCSD(T) in a local approximation (DLPNO) and near its basis limit, on B3LYP-D4's structures and vibrations of the lowest forms that a learned potential proposed, at 25 °C. Each species' form was chosen by ωB97M-V, allowing for outer waters, and so needn't be its lowest without them, or in another method. We found too few measured constants of this sort to check it. As a rough guide, this is the check of our binding constants. Against 553 binding constants that were measured, or follow from measured constants, ωB97M-V's values with no outer waters were 9.3 powers of ten off on average (185% of their mean size), with a mean error of +9.3."], "members": [{"member": "chloride, as Cl⁻", "note": "[Pt(OH)₄(H₂O)₂] + Cl⁻ + H⁺ ⇌ [PtCl(OH)₃(H₂O)₂] + H₂O.", "ωB97M-V": 12.7, "PBE0-D3(BJ)": 16.2, "r²SCAN-D4": 14.9, "LC-ωPBE-D3(BJ)": 15.7, "CCSD(T)": 16.2}, {"member": "nitrate, as NO₃⁻", "note": "[Pt(OH)₄(H₂O)₂] + NO₃⁻ + H⁺ ⇌ [Pt(NO₃)(OH)₃(H₂O)₂] + H₂O.", "ωB97M-V": 2.9, "PBE0-D3(BJ)": 5.3, "r²SCAN-D4": 5.5, "LC-ωPBE-D3(BJ)": 4.8, "CCSD(T)": 5.7}, {"member": "sulfate, as HSO₄⁻", "note": "[Pt(OH)₄(H₂O)₂] + HSO₄⁻ + H⁺ ⇌ [Pt(SO₄)(OH)₂(H₂O)₃] + H₂O.", "ωB97M-V": 4.2, "PBE0-D3(BJ)": 7.8, "r²SCAN-D4": 6.8, "LC-ωPBE-D3(BJ)": 7.3, "CCSD(T)": 6.6}], "agreement": {"margin": 0.5, "all methods": {"on_each_member's_sign": {"agree": 3, "disagree": 0}, "on_each_pair's_order": {"agree": 3, "disagree": 0}}, "PBE0-D3(BJ) against ωB97M-V": {"on_each_member's_sign": {"agree": 3, "disagree": 0}, "on_each_pair's_order": {"agree": 3, "disagree": 0}, "mean_difference": 3.17, "mean_absolute_difference_as_percent_of_the_mean_size": 48.0, "mean_absolute_difference_in_changes_between_members_as_percent_of_their_mean_size": 12.2}, "r²SCAN-D4 against ωB97M-V": {"on_each_member's_sign": {"agree": 3, "disagree": 0}, "on_each_pair's_order": {"agree": 3, "disagree": 0}, "mean_difference": 2.47, "mean_absolute_difference_as_percent_of_the_mean_size": 37.4, "mean_absolute_difference_in_changes_between_members_as_percent_of_their_mean_size": 4.1}, "LC-ωPBE-D3(BJ) against ωB97M-V": {"on_each_member's_sign": {"agree": 3, "disagree": 0}, "on_each_pair's_order": {"agree": 3, "disagree": 0}, "mean_difference": 2.67, "mean_absolute_difference_as_percent_of_the_mean_size": 40.4, "mean_absolute_difference_in_changes_between_members_as_percent_of_their_mean_size": 12.2}, "CCSD(T) against ωB97M-V": {"on_each_member's_sign": {"agree": 3, "disagree": 0}, "on_each_pair's_order": {"agree": 3, "disagree": 0}, "mean_difference": 2.9, "mean_absolute_difference_as_percent_of_the_mean_size": 43.9, "mean_absolute_difference_in_changes_between_members_as_percent_of_their_mean_size": 11.2}}}, {"quantity": "the product's shortest bond from the centre to that ligand, in Å", "methods_and_checks": ["B3LYP-D4 in C-PCM water, with no outer waters. Each species' form was chosen by ωB97M-V, allowing for outer waters, and so needn't be its lowest without them, or in another method."], "members": [{"member": "chloride, as Cl⁻", "note": "In [PtCl(OH)₃(H₂O)₂].", "B3LYP-D4": 2.374}, {"member": "nitrate, as NO₃⁻", "note": "In [Pt(NO₃)(OH)₃(H₂O)₂].", "B3LYP-D4": 2.09}, {"member": "sulfate, as HSO₄⁻", "note": "In [Pt(SO₄)(OH)₂(H₂O)₃].", "B3LYP-D4": 2.004}]}]}